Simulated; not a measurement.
{"formula": "Y2CoPt4Ga3", "space_group": "P-4m2", "property": "electric field gradients and quadrupole couplings", "method": {"name": "r²SCAN", "program": "dft", "known_error": "These runs use the DFT code's usual PAW data, as the ground state did."}, "notes": ["The gradients are for atoms at rest. Vzz is the tensor's principal value of largest size. A coupling is the size of eQVzz/h, for the isotope's tabulated quadrupole moment Q (Stone, IAEA, INDC(NDS)-0833, 2021). A site's number counts its element's sites in the structure's order.", "Spin–orbit coupling is left out, which can move the gradients at and beside Pt. In our tests it moved some heavy elements' by next to nothing, and Bi's in Bi₂Se₃ by over half.", "The gradients are those of the magnetic state, whose order, uneven filling of the orbitals or slight distortion can give a site a gradient or an asymmetry that the structure's symmetry forbids. Where it makes a site's atoms differ, the largest is given. An NQR line leaves out the hyperfine field of that order, which would split it.", "The remaining notes are on the crystal's structure and ground state.", "r²SCAN puts the magnetic metals Cr, Fe and Co too low in energy beside many of their compounds, so one that has been made can seem unstable, most of all where that element is among its competing phases.", "r²SCAN can give a metal moments that are too large, or that the real one lacks, and can choose the wrong order."], "caution": "Some of these results are doubtful; see the notes after them.", "values": {"sites": {"Y": {"Vzz_1e21_V_per_m2": 3.51, "asymmetry": 0.09}, "Co": {"Vzz_1e21_V_per_m2": 0.41, "asymmetry": 0.0, "isotope": "59Co", "quadrupole_coupling_size_MHz": 4.2, "highest_NQR_line_MHz": 0.901}, "Pt1": {"Vzz_1e21_V_per_m2": 2.86, "asymmetry": 0.0, "Vzz_axis": "along c"}, "Pt2": {"Vzz_1e21_V_per_m2": 2.79, "asymmetry": 0.0, "Vzz_axis": "along c"}, "Pt3": {"Vzz_1e21_V_per_m2": 10.6, "asymmetry": 0.49, "Vzz_axis": "at right angles to c"}, "Ga1": {"Vzz_1e21_V_per_m2": -0.97, "asymmetry": 0.0, "isotope": "69Ga", "quadrupole_coupling_size_MHz": 4.02, "highest_NQR_line_MHz": 2.01}, "Ga2": {"Vzz_1e21_V_per_m2": -5.59, "asymmetry": 0.06, "isotope": "69Ga", "quadrupole_coupling_size_MHz": 23.1, "highest_NQR_line_MHz": 11.6}}}, "structure": {"cell": {"a": 4.077, "c": 10.806}, "sites": [["Y", "2g", 0, 0.5, 0.2446], ["Co", "1a", 0, 0, 0], ["Pt", "1c", 0.5, 0.5, 0.5], ["Pt", "1d", 0, 0, 0.5], ["Pt", "2g", 0, 0.5, 0.8619], ["Ga", "1b", 0.5, 0.5, 0], ["Ga", "2g", 0, 0.5, 0.6358]], "relaxed_in": "r²SCAN", "starting_structure": "a calculated one from the Alexandria database"}, "ground_state": {"method": "r²SCAN", "program": "dft", "energy_above_hull_meV_per_atom": 72, "magnetic_order": "antiferromagnetic", "kind_of_order_is_decided_in_this_method": false}, "notes_on_the_results": {"notes": ["At Pt2, a coarser mesh of k-points changes the gradient by 6%.", "By Löwdin's projections in the DFT code, Pt1's d orbitals hold 8.97 electrons, and dxy + dx²−y² − (dxz + dyz)/2 − dz² is −0.06, with z along the axis of Vzz; Pt2's d orbitals hold 8.97 electrons, and dxy + dx²−y² − (dxz + dyz)/2 − dz² is −0.05, with z along the axis of Vzz; Pt3's d orbitals hold 9.02 electrons, and dxy + dx²−y² − (dxz + dyz)/2 − dz² is −0.03, with z along the axis of Vzz. These counts move charge from anions to cations, so they compare only between sites with like neighbours, and to about 0.03 electron. A positive imbalance makes Vzz more positive, but uneven p orbitals, which aren't counted, often outweigh it.", "The gradient at Pt1, Pt2 and Pt3 is what is left of large parts that cancel.", "At Y, Co, Ga1 and Ga2, a coarser mesh of k-points may change the gradient by up to a quarter, or by 0.04 × 10²¹ V/m² where it is small.", "We haven't compared a gradient at Pt1, Pt2 and Pt3 with measurement, so the known error doesn't cover it.", "The remaining notes are on the crystal's structure and ground state.", "The magnetic order is undecided, since the lowest states are too close to rank with confidence."]}, "run_times": {"this_property": ["r²SCAN single point with electric field gradients (20 atoms, 484 k-points, spin-polarised): 2.5 min on 16 vCPUs (Intel Xeon).", "r²SCAN single point with electric field gradients on a coarser k-mesh as a check (20 atoms, 288 k-points, spin-polarised): 99 s on 16 vCPUs (Intel Xeon).", "r²SCAN single point (20 atoms, 288 k-points, spin-polarised): 65 s on 16 vCPUs (AMD EPYC).", "Together these used 85 vCPU-minutes."]}}